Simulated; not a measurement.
{"formula": "ScInBr4", "space_group": "C2/m", "property": "electric field gradients and quadrupole couplings", "method": {"name": "r²SCAN+rVV10", "program": "dft", "known_error": "In our tests on 74 crystals, 83 quadrupole couplings of various elements lay typically 10% from the measured ones, and within 25% four times in five, though small ones can be far off."}, "notes": ["The gradients are for atoms at rest. Vzz is the tensor's principal value of largest size. A coupling is the size of eQVzz/h, for the isotope's tabulated quadrupole moment Q (Stone, IAEA, INDC(NDS)-0833, 2021). A site's number counts its element's sites in the structure's order.", "Spin–orbit coupling is left out, which can move the gradients at and beside In. In our tests it moved some heavy elements' by next to nothing, and Bi's in Bi₂Se₃ by over half.", "The remaining notes are on the crystal's structure and ground state.", "The gap of a halide in r²SCAN+rVV10 is typically 25 to 35% too narrow, by our tests."], "caution": "Some of these results are doubtful; see the notes after them.", "structure": {"cell": {"a": 12.365, "b": 3.932, "c": 8.118, "beta": 106.42}, "sites": [["Sc", "2a", 0, 0, 0], ["In", "2d", 0, 0.5, 0.5], ["Br", "4i", 0.1371, 0, 0.3092], ["Br", "4i", 0.3789, 0, 0.0891]], "relaxed_in": "r²SCAN+rVV10", "starting_structure": "a calculated one from the Alexandria database"}, "values": {"sites": {"Sc": {"Vzz_1e21_V_per_m2": -3.25, "asymmetry": 0.3, "isotope": "45Sc", "quadrupole_coupling_size_MHz": 17.3, "highest_NQR_line_MHz": 3.67}, "In": {"Vzz_1e21_V_per_m2": -4.23, "asymmetry": 0.57, "isotope": "115In", "quadrupole_coupling_size_MHz": 78.9, "highest_NQR_line_MHz": 12.8}, "Br1": {"Vzz_1e21_V_per_m2": -7.99, "asymmetry": 0.9, "Vzz_axis": "along b", "isotope": "79Br", "quadrupole_coupling_size_MHz": 59.6, "highest_NQR_line_MHz": 33.6}, "Br2": {"Vzz_1e21_V_per_m2": -11.6, "asymmetry": 0.45, "Vzz_axis": "at 83° to its shortest bond (to Sc)", "isotope": "79Br", "quadrupole_coupling_size_MHz": 86.6, "highest_NQR_line_MHz": 44.7}}}, "ground_state": {"method": "r²SCAN+rVV10", "program": "dft", "energy_above_hull_meV_per_atom": 50, "magnetic_order": "none"}, "notes_on_the_results": {"notes": ["By Löwdin's projections, Br1's p orbital along the axis of Vzz holds 1.84 electrons, and the two across it 1.78 each on average; Br2's p orbital along the axis of Vzz holds 1.84 electrons, and the two across it 1.77 each on average. These counts move charge from anions to cations, so they compare only between sites with like neighbours, and to about 0.03 electron. In our tests an imbalance of under 0.2 electron followed the gradient poorly.", "Where the asymmetry is near 1, Vzz's sign and axis say little."]}, "run_times": {"this_property": ["r²SCAN+rVV10 single point with electric field gradients (6 atoms, 225 k-points): 23 s on 4 vCPUs (Intel Xeon).", "r²SCAN+rVV10 single point (6 atoms, 225 k-points): 26 s on 4 vCPUs (Intel Xeon).", "Together these used 3.3 vCPU-minutes."]}}